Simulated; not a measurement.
{"property": "how strain changes a hop's barrier", "host": "θ-Al2O3", "formula": "Al2O3", "defect": "S on a site of O paired with a vacancy of O", "symbol": "S_O–v_O", "method": "Plane-wave PAW DFT, in a supercell of 190 sites with one k-point away from Γ, Gaussian smearing of 0.01 eV and no symmetry, at 0 K and without vibrations, dispersion or spin–orbit coupling. The starts are the lowest form and the highest saddle of the lowest path for long-range travel that a search with elastic bands had found in r²SCAN, without strain and with an older build. That path keeps the vacancy within 4.3 Å of the guest. r²SCAN relaxed the atoms to 0.005 eV/Å without strain, and to 0.01 at each strain of the series. The saddle, to twice those forces, came from a minimum-mode search that tested its curvature and order once but not its ends, and was mostly followed by relaxations across that mode and our own Newton steps along it. HSE06 and PBEsol each moved the atoms again, without strain. Each method has its own lattice and elastic constants, and its cutoff's middle is 570 eV in r²SCAN, 510 eV in HSE06 and 510 eV in PBEsol. Each relaxed cell was searched for lower electronic states. A strained one starts from the unstrained structure and magnetic order, so another form may come lower under strain. Dipoles come from the stress less the perfect supercell's, averaged over the defect's own symmetry. Charged formation energies have Kumagai and Oba's correction, with r²SCAN's static permittivity and its slope in the strain. Their dipoles take the band edge's own slope, in place of the program's estimated offset. A barrier is a plain difference of energies.", "known_error": "This kind missed its check against measurements. The main methods missed five measured migration volumes, all small, by 93% of their mean size on average. Only one was in a host with a gap, germanium, where r²SCAN has the right sign but over twice the size. No saddle's anisotropy was checked. A migration volume can depend on the supercell's size, mostly in oxides and Ge. In r²SCAN a larger supercell changed 13 of 77 migration volumes by over 10% and 0.5 Å³, with a median of 19% among those. Ten of them were among the 32 in oxides, and two among the five in Ge.", "definitions": "Strain and stress are positive in tension. The conventional cell's a lies along x and its b in the plane of x and y, and tensors are listed as xx, yy, zz, yz, xz and xy. The elastic dipole is minus the formation energy's slope in the strain, with the atoms' chemical potentials fixed. The relaxation volume is that energy's slope in the pressure, where 1 Å³ is 6.24 meV/GPa. It's the crystal's change of volume at a fixed number of sites. An atom's listed neighbours are only its nearest, and may leave out bonds that are over about a tenth longer. So these volumes and the series leave out the new site that a vacancy's atom may take elsewhere, which its formation volume and enthalpy would include. A charged defect's values depend on where its electrons go, and have the Fermi level tied to the valence band's top unless they name the conduction band. Where a strain splits either edge, dipoles and slopes take its mean. The barrier is the saddle's energy over the lowest form's, which needn't lie beside it, and leaves out the defect's formation. The migration dipole is the saddle's less the mean over the lowest form's orientations, and a positive migration volume means that pressure raises the barrier. Under biaxial strain the crystal is a film on the named plane with a free face, and under uniaxial stress a bar along the named direction with free sides, both by linear elasticity.", "notes": ["Another form lay within 0.15 eV of the lowest, and could fall below it under strain.", "This charge needn't be the stable one at a given Fermi level.", "Without strain, one such path runs only along one line, or any equivalent one, and the search found none as low that spreads further."], "host_crystal": {"space_group": "C2/m", "a_b_c_Å": {"r²SCAN": [11.809, 2.91, 5.621], "HSE06": [11.802, 2.908, 5.615], "PBEsol": [11.814, 2.919, 5.635]}, "β_in_r²SCAN_degrees": 104.1, "volume_per_atom_Å3": {"r²SCAN": 9.37, "HSE06": 9.35, "PBEsol": 9.42}, "bulk_modulus_GPa": {"r²SCAN": 203, "HSE06": 203, "PBEsol": 190}, "elastic_constants_in_r²SCAN_GPa": {"C11": 298, "C12": 123, "C13": 147, "C15": -30, "C22": 428, "C23": 71, "C25": 16, "C33": 444, "C35": 17, "C44": 83, "C46": 23, "C55": 113, "C66": 133}, "band_gap_eV": {"r²SCAN": 5.57, "HSE06": 6.6, "PBEsol": 4.55}, "gap_under_pressure_meV_per_GPa": {"r²SCAN": 44.9, "HSE06": 45.4, "PBEsol": 44.9}}, "lowest_form": {"charge": 2, "net_spin_μB": 0, "structure_in_r²SCAN": {"point_group_within_0.1_Å": "1", "in_words": "One S has 3 Al at 2.20 to 2.30 Å, and lies 0.57 Å from a site of O, which in the perfect crystal has 3 neighbours at a mean 1.83 Å. One Al lies between the sites, with 3 O at 1.71 to 1.72 Å and 1 O at 1.94 Å. A site of Al, which in the perfect crystal has 4 neighbours at a mean 1.76 Å, is empty, with 3 O at 1.77 to 1.85 Å from its middle. A site of O, which in the perfect crystal has 4 neighbours at a mean 1.93 Å, is empty, with 3 Al at 2.16 to 2.27 Å from its middle.", "nearest_atoms_Å": ["Al 1.53 0.32 -0.58", "S -1.58 -0.99 -0.56", "O 0.43 0.34 -1.89", "O 1.60 1.80 0.30", "O 1.60 -1.16 0.30", "O 3.47 0.33 -0.60", "Al -2.70 0.48 0.63", "Al -2.58 -1.10 -2.53", "Al -0.80 1.96 2.73", "Al -0.82 -1.31 2.75", "Al -2.47 -2.70 0.69"]}, "Bader_charges_and_volumes_in_r²SCAN": "S -1.61 e and 24.1 Å³; Al +2.57 e and 3.4 Å³; the perfect host's Al +2.59 e and 3.3 Å³; the perfect host's O -1.73 e and 13.4 Å³", "elastic_dipole_eV": {"r²SCAN": [14.8, 19.6, 30.2, -1.7, -4.0, -2.0], "HSE06": [15.0, 19.3, 29.9, -1.7, -3.6, -1.9], "PBEsol": [13.3, 17.5, 28.1, -1.4, -3.2, -1.6]}, "relaxation_volume_Å3": {"r²SCAN": 15.9, "HSE06": 15.9, "PBEsol": 15.2}, "relaxation_volume_with_the_Fermi_level_at_the_conduction_band_Å3": {"r²SCAN": 30.3, "HSE06": 30.4, "PBEsol": 29.6}}, "saddle": {"charge": 2, "net_spin_μB": 0, "structure_in_r²SCAN": {"point_group_within_0.1_Å": "1", "in_words": "One S has 3 Al at 2.17 to 2.28 Å, and lies 0.46 Å from a site of O, which in the perfect crystal has 3 neighbours at a mean 1.83 Å. One O lies between the sites, with 2 Al at 1.84 to 1.88 Å. A site of O, which in the perfect crystal has 3 neighbours at a mean 1.83 Å, is empty, with 1 Al at 1.73 Å and 2 Al at 2.17 to 2.22 Å from its middle. A site of O, which in the perfect crystal has 3 neighbours at a mean 1.83 Å, is empty, with 1 Al at 1.75 Å and 2 Al at 2.14 to 2.20 Å from its middle. The host's other largest moves are Al by 0.42 Å, Al by 0.37 Å, Al by 0.34 Å and Al by 0.34 Å.", "nearest_atoms_Å": ["O 0.24 0.77 -0.11", "S -0.58 -1.71 0.37", "Al -1.15 1.10 -1.26", "Al 1.43 -0.14 1.02", "Al 1.70 1.42 -2.01", "Al -1.40 2.85 1.82", "Al -1.51 -1.73 -1.58", "Al 1.76 -1.92 -2.12", "Al -1.46 -0.35 1.99", "Al -1.36 -3.35 1.73"]}, "Bader_charges_and_volumes_in_r²SCAN": "S -1.63 e and 21.7 Å³; O -1.69 e and 16.1 Å³", "elastic_dipole_eV": {"r²SCAN": [-4.4, 22.6, 37.2, -0.2, -6.5, 6.1], "HSE06": [-4.2, 22.4, 37.3, -0.1, -6.4, 6.0], "PBEsol": [-4.4, 20.7, 33.9, -0.3, -5.6, 5.4]}, "relaxation_volume_Å3": {"r²SCAN": 11.6, "HSE06": 11.5, "PBEsol": 10.4}, "relaxation_volume_with_the_Fermi_level_at_the_conduction_band_Å3": {"r²SCAN": 26.0, "HSE06": 26.1, "PBEsol": 24.8}}, "hop": {"largest_moves_between_its_ends": "O by (-2.5, 1.5, 1.3) Å and Al by (0.5, -0.1, 1.2) Å", "barrier_eV": {"r²SCAN": 2.23, "HSE06": 2.25, "PBEsol": 1.99}, "migration_dipole_eV": {"r²SCAN": [-19.2, 3.0, 7.0, -0.2, -2.5, 6.1], "HSE06": [-19.3, 3.0, 7.3, -0.1, -2.8, 6.0], "PBEsol": [-17.8, 3.2, 5.7, -0.3, -2.4, 5.4]}, "migration_volume_Å3": {"r²SCAN": -4.3, "HSE06": -4.4, "PBEsol": -4.9}, "slopes_of_the_barrier": {"meV_per_%_of_biaxial_strain": {"(0 0 1)": {"r²SCAN": 202, "HSE06": 205, "PBEsol": 183}}, "meV_per_%_of_strain_under_uniaxial_stress": {"[1 0 0]": {"r²SCAN": 230, "HSE06": 232, "PBEsol": 213}}}, "classical_rates_with_an_assumed_prefactor_of_1e13_per_s": {"at_400_°C": {"log10_of_hops_per_s": {"r²SCAN": -3.7, "HSE06": -3.9, "PBEsol": -1.9}, "factor_at_1_GPa_of_pressure": {"r²SCAN": 1.6, "HSE06": 1.6, "PBEsol": 1.7}, "range_of_the_methods_in_decades": 2.0}}}, "agreement_of_the_methods": "Each of the defect's volumes and slopes has 3 methods. Of the 7 that aren't close to zero, they agree on every sign, and their range is a median 8% of the largest size.", "series_in_r²SCAN": {"hydrostatic_pressure": {"volume_change_%": [-1.5, 0.0, 1.5], "pressure_GPa": [3.14, 0.0, -2.97], "lowest_form": {"mean_distance_from_S_to_its_3_nearest_Al_Å": [2.226, 2.235, 2.244], "mean_distance_from_an_empty_site_of_O_to_its_neighbours_less_any_that_has_left_its_site_Å": [2.208, 2.224, 2.241]}, "saddle": {"mean_distance_from_S_to_its_3_nearest_Al_Å": [2.232, 2.239, 2.246], "mean_distance_from_an_empty_site_of_O_to_its_neighbours_less_any_that_has_left_its_site_Å": [2.021, 2.035, 2.05]}, "barrier_eV": [2.146, 2.23, 2.311]}, "biaxial_strain_on_(0 0 1)": {"strain_%": [-2.0, -1.0, 0.0, 1.0, 2.0], "stress_GPa": [-8.51, -4.3, 0.0, 4.27, 8.45], "volume_change_per_unit_strain": 1.5, "lowest_form": {"mean_distance_from_S_to_its_3_nearest_Al_Å": [2.223, 2.23, 2.235, 2.241, 2.246], "mean_distance_from_an_empty_site_of_O_to_its_neighbours_less_any_that_has_left_its_site_Å": [2.187, 2.206, 2.224, 2.243, 2.264]}, "saddle": {"mean_distance_from_S_to_its_3_nearest_Al_Å": [2.235, 2.237, 2.239, 2.24, 2.24], "mean_distance_from_an_empty_site_of_O_to_its_neighbours_less_any_that_has_left_its_site_Å": [2.028, 2.032, 2.035, 2.039, 2.042]}, "barrier_eV": [1.881, 2.039, 2.23, 2.442, 2.667]}, "uniaxial_stress_along_[1 0 0]": {"strain_%": [-1.0, 0.0, 1.0], "stress_GPa": [-2.09, 0.0, 2.14], "volume_change_per_unit_strain": 0.45, "lowest_form": {"mean_distance_from_S_to_its_3_nearest_Al_Å": [2.237, 2.235, 2.234], "mean_distance_from_an_empty_site_of_O_to_its_neighbours_less_any_that_has_left_its_site_Å": [2.219, 2.224, 2.229]}, "saddle": {"mean_distance_from_S_to_its_3_nearest_Al_Å": [2.242, 2.239, 2.236], "mean_distance_from_an_empty_site_of_O_to_its_neighbours_less_any_that_has_left_its_site_Å": [2.042, 2.035, 2.029]}, "barrier_eV": [2.003, 2.23, 2.463]}}, "run_times": ["r²SCAN relaxation and search for lower states of the perfect supercell, in the DFT code (190 atoms): 121 s on 8 vCPUs (AMD EPYC).", "r²SCAN relaxation and search for lower states, in the DFT code (189 atoms): 179 s on 8 vCPUs (AMD EPYC 9755).", "r²SCAN relaxations and searches for lower states under strain of the perfect supercell, in the DFT code, 3 runs (190 atoms): 175 to 450 s each on 8 vCPUs (AMD EPYC).", "r²SCAN relaxations and searches for lower states under strain, in the DFT code (189 atoms): 1,036 s on 8 vCPUs (AMD EPYC 9755).", "r²SCAN saddle search and search for lower states, in the DFT code (189 atoms): 701 s on 8 vCPUs (AMD EPYC 9755).", "r²SCAN saddle searches and searches for lower states under strain, in the DFT code (189 atoms): 1,404 s on 8 vCPUs (AMD EPYC 9755).", "HSE06 relaxation and search for lower states of the perfect supercell, in the DFT code (190 atoms): 25 s on one H200.", "HSE06 relaxation and search for lower states, in the DFT code (189 atoms): 24 s on one H100.", "HSE06 saddle search and search for lower states, in the DFT code (189 atoms): 25 s on one H100.", "PBEsol relaxation and search for lower states of the perfect supercell, in the DFT code (190 atoms): 55 s on 8 vCPUs (AMD EPYC).", "PBEsol relaxation and search for lower states, in the DFT code (189 atoms): 142 s on 8 vCPUs (AMD EPYC 9755).", "PBEsol saddle search and search for lower states, in the DFT code (189 atoms): 118 s on 8 vCPUs (AMD EPYC 9755)."]}